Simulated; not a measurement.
{"material": "amorphous SiO₂/largely crystalline HfO₂ with an oxide layer of 50% Ga and 50% Ta", "family": "dipole layers between amorphous silica and largely crystalline hafnia", "design": {"dopant": "Ta", "codopant": "Ga", "share": 50}, "added_cations_1e14_per_cm2": {"Ga": 3.63, "Ta": 3.63}, "method": "Learned potentials made this structure. NEP89 quenched the two films, and PET-MAD relaxed them, and then, with every mass set to 25 u, melted the middle of the stack at 5000 K, held it at 3200 K for 4.5 ps, cooled it to 1400 K in 9 ps and then to 100 K, and relaxed it. r²SCAN at 500 eV (PAW, Γ point, dipole correction) then relaxed it for up to 12 steps, towards 0.12 eV/Å. Atoms tagged 0 stayed where the potentials put them, and those tagged 2 moved as one body. The undoped stacks' and crystalline oxides' values were calculated beforehand in the DFT code, with the same PAW files. A threshold shift is the vacuum step of a blank, which is the same stack with a layer of HfO₂, less this stack's.", "check_against_measurements": "This method missed its check: for six elements, differences between mean shifts were 0.32 V off, where 0.25 was allowed and predicting no change gives 0.44. That supports a large change's direction, and not its size. The other quantities are unchecked. No measured shift was compared for Ga.", "limits": "There is no silicon channel, gate metal or fixed charge, and the layer was put at the interface by hand. The potentials have no explicit long-range electrostatics. PET-MAD's energies favour large dipoles more than r²SCAN's do, so it probably exaggerates differences between layers. The slab's free faces can set its gap. The melt's height is fixed by an assumed volume for each oxide, which the added thickness mostly repeats.", "note": "This is one small glass. Its step scatters from glass to glass by 0.6 to 1.2 V, depending on the layer, so only the mean of many is a prediction. A state's shares are as the DFT code divides it among the atoms, and another division would give other shares.", "zero_of_the_shifts": "The blank only adds HfO₂ to HfO₂, which should shift nothing, yet its vacuum step lies 0.26 ± 0.05 V from that of the stack with no layer, for an unknown cause. So the zero of these shifts is unsure by about that much, and those from the blank were mostly more negative than the measured ones.", "threshold_shift_of_all_cells_V": {"mean": 0.022, "standard_error": 0.058, "cells": 127, "mean_from_the_stack_with_no_layer": 0.29}, "r2SCAN": {"vacuum_step_hafnia_less_silica_eV": -0.24, "slab_gap_eV": 3.374, "highest_filled_state_shares": {"Si": 0.0, "O": 0.95, "Hf": 0.04, "Ta": 0.0, "Ga": 0.0}, "lowest_empty_state_shares": {"Si": 0.03, "O": 0.41, "Hf": 0.06, "Ta": 0.42, "Ga": 0.08}, "threshold_shift_V": -1.153, "largest_force_left_eV_per_angstrom": 0.109, "dopants": {"Ga": {"effective_coordination_number": 3.86, "oxygen_bond_angstrom": 1.857, "share_of_its_oxygens_on_Si": 0.31, "share_of_its_oxygens_on_Hf": 0.69}, "Ta": {"effective_coordination_number": 4.43, "oxygen_bond_angstrom": 1.901, "share_of_its_oxygens_on_Si": 0.26, "share_of_its_oxygens_on_Hf": 0.68}}, "Si_O_Si_bridges": 41, "oxygens_on_one_Si": 14, "O_O_bonds": 0}, "structure_from_the_learned_potentials": {"cell_angstrom": [10.5, 10.5, 29.0], "elements": "Si O O O O O O O O O Si Si O Si O O O O O Si O O Si Si Si O O Si O O O O O Si Si Si Si O O O Si O Si O O Si O Si O O O O O O O Si Si O O Si O Si Si O O Si O O O O O Si Hf Hf O Hf Hf O O O Hf O Hf O O O O O O O O O O O Hf Hf O O O O O O O O O O O Hf O O O Hf O Hf Hf O Hf O O Hf O Hf Hf O O Hf O O Hf O O Hf Hf O Hf O O O Hf O Hf O O Hf O O Ta O O Ta O O Ga Ta Ga O Ga O Ta O O O O Ga O O O O", "tags": "010010000000111110100001100110100011110101010110101010110010011000011110111212122212222222211122112221121221121212111212122211122111212111121221111111111111111111111111", "positions_angstrom": [[1.001, 0.464, 6.213], [1.892, 1.997, 11.373], [0.733, 9.462, 5.586], [10.414, 1.648, 5.871], [7.72, 3.842, 13.762], [9.079, 9.995, 8.55], [3.467, 5.588, 7.425], [7.79, 6.24, 5.225], [2.524, 7.428, 5.6], [0.857, 7.606, 7.538], [3.625, 1.691, 6.676], [9.263, 5.832, 5.808], [5.365, 0.882, 18.768], [4.876, 10.004, 11.724], [5.952, 0.757, 11.875], [4.454, 1.803, 16.427], [0.004, 6.35, 9.765], [1.061, 4.887, 7.774], [0.559, 0.095, 12.841], [0.24, 6.236, 8.168], [2.949, 3.075, 7.163], [9.174, 3.035, 7.904], [0.988, 7.881, 5.935], [9.862, 5.169, 10.689], [4.704, 4.12, 13.03], [4.939, 6.402, 5.277], [7.831, 2.153, 5.847], [8.274, 2.841, 14.938], [0.78, 4.418, 11.258], [4.55, 7.909, 7.357], [4.903, 2.011, 9.891], [6.599, 3.22, 7.904], [0.977, 0.293, 7.819], [2.572, 4.368, 8.037], [4.083, 7.56, 16.237], [0.009, 0.094, 9.124], [2.22, 3.578, 11.098], [7.524, 8.99, 10.379], [10.41, 6.859, 5.215], [7.343, 6.694, 11.658], [3.802, 6.824, 6.392], [7.437, 2.46, 10.184], [9.294, 2.764, 6.281], [8.638, 4.557, 9.837], [5.089, 1.95, 6.009], [6.509, 7.846, 10.94], [2.736, 3.983, 9.609], [7.906, 3.385, 8.882], [9.03, 1.64, 14.168], [3.947, 0.714, 7.91], [3.549, 10.047, 12.603], [9.305, 6.053, 7.432], [10.153, 1.312, 10.239], [6.349, 5.993, 7.387], [3.256, 4.161, 12.214], [6.068, 2.161, 11.015], [7.565, 9.588, 8.881], [6.233, 4.165, 5.45], [1.04, 9.952, 10.283], [6.339, 5.727, 5.78], [6.504, 0.295, 8.655], [4.958, 0.59, 9.11], [0.811, 0.746, 11.32], [2.498, 0.951, 5.765], [7.126, 8.416, 7.862], [6.422, 2.822, 6.318], [9.533, 4.225, 5.555], [9.476, 5.652, 12.222], [5.696, 7.194, 9.688], [4.598, 3.493, 14.476], [4.498, 9.931, 10.13], [5.906, 7.376, 8.092], [1.929, 2.839, 19.673], [10.455, 0.569, 18.329], [7.265, 1.799, 19.656], [8.738, 7.104, 23.356], [2.141, 9.075, 13.598], [1.734, 8.358, 21.772], [5.043, 3.688, 18.21], [1.738, 0.384, 21.966], [3.487, 9.77, 22.256], [5.237, 8.358, 21.774], [8.254, 5.658, 16.662], [10.49, 5.954, 23.78], [3.487, 3.147, 23.727], [8.737, 5.632, 21.97], [10.487, 8.394, 23.728], [5.236, 3.108, 21.77], [6.983, 3.146, 23.726], [6.986, 8.397, 23.731], [3.488, 0.707, 23.78], [9.028, 2.032, 17.919], [3.38, 4.44, 20.131], [2.566, 10.369, 15.165], [3.487, 4.519, 22.255], [10.487, 9.769, 22.258], [0.139, 4.322, 20.195], [10.495, 0.558, 16.18], [10.488, 3.146, 23.725], [6.986, 0.707, 23.785], [1.738, 3.109, 21.771], [2.717, 7.772, 15.262], [6.967, 9.31, 20.084], [3.488, 5.956, 23.783], [5.336, 7.099, 19.163], [8.736, 8.358, 21.774], [5.239, 0.383, 21.966], [8.693, 8.528, 19.475], [8.708, 10.026, 18.149], [5.236, 5.633, 21.967], [0.28, 6.251, 16.698], [6.987, 9.769, 22.26], [1.615, 7.522, 12.498], [1.739, 7.104, 23.354], [7.211, 0.916, 17.784], [1.821, 2.648, 15.4], [5.122, 9.109, 19.038], [8.736, 0.382, 21.971], [9.056, 4.84, 18.3], [5.238, 1.854, 23.354], [3.605, 1.915, 20.129], [8.737, 1.855, 23.355], [5.237, 7.104, 23.356], [6.986, 5.958, 23.78], [6.294, 9.678, 17.336], [1.685, 8.459, 19.598], [8.02, 7.476, 17.52], [10.488, 0.707, 23.781], [1.738, 1.856, 23.354], [10.276, 7.23, 19.676], [10.462, 9.699, 20.038], [0.822, 4.255, 15.914], [6.986, 4.52, 22.255], [6.923, 4.128, 20.161], [10.488, 4.52, 22.255], [2.286, 6.636, 19.016], [1.558, 4.058, 17.89], [7.123, 2.218, 15.957], [8.772, 3.221, 19.628], [1.74, 5.634, 21.964], [0.467, 5.639, 18.761], [3.483, 8.398, 23.726], [8.736, 3.108, 21.772], [4.179, 5.645, 18.688], [5.544, 5.541, 13.251], [5.593, 8.579, 12.048], [5.355, 2.58, 19.756], [1.181, 5.13, 14.271], [8.209, 9.57, 15.166], [2.714, 1.296, 16.285], [6.598, 4.808, 16.382], [5.502, 7.77, 15.482], [5.453, 3.37, 16.121], [9.769, 10.414, 14.673], [1.078, 7.933, 16.267], [3.86, 8.589, 17.482], [7.034, 8.49, 16.186], [3.372, 9.454, 20.054], [7.433, 5.652, 13.248], [9.336, 3.871, 15.715], [8.093, 6.548, 14.696], [1.928, 1.276, 18.044], [3.883, 6.015, 16.758], [0.766, 6.023, 12.83], [0.98, 9.013, 17.747], [0.119, 1.884, 19.838], [5.717, 3.39, 11.972], [0.334, 8.738, 14.739]]}, "structure_after_r2SCAN": {"cell_angstrom": [10.5, 10.5, 29.0], "elements": "Si O O O O O O O O O Si Si O Si O O O O O Si O O Si Si Si O O Si O O O O O Si Si Si Si O O O Si O Si O O Si O Si O O O O O O O Si Si O O Si O Si Si O O Si O O O O O Si Hf Hf O Hf Hf O O O Hf O Hf O O O O O O O O O O O Hf Hf O O O O O O O O O O O Hf O O O Hf O Hf Hf O Hf O O Hf O Hf Hf O O Hf O O Hf O O Hf Hf O Hf O O O Hf O Hf O O Hf O O Ta O O Ta O O Ga Ta Ga O Ga O Ta O O O O Ga O O O O", "tags": "010010000000111110100001100110100011110101010110101010110010011000011110111212122212222222211122112221121221121212111212122211122111212111121221111111111111111111111111", "positions_angstrom": [[1.001, 0.464, 6.213], [1.943, 1.978, 11.284], [0.733, 9.462, 5.586], [10.414, 1.648, 5.871], [7.595, 3.915, 13.531], [9.079, 9.995, 8.55], [3.467, 5.588, 7.425], [7.79, 6.24, 5.225], [2.524, 7.428, 5.6], [0.857, 7.606, 7.538], [3.625, 1.691, 6.676], [9.263, 5.832, 5.808], [5.186, 1.038, 18.524], [4.89, 10.05, 11.726], [5.937, 0.821, 11.877], [4.307, 1.901, 16.19], [0.003, 6.344, 9.758], [1.061, 4.887, 7.774], [0.482, 0.219, 12.741], [0.24, 6.236, 8.168], [2.949, 3.075, 7.163], [9.174, 3.035, 7.904], [0.988, 7.881, 5.935], [9.833, 5.14, 10.643], [4.53, 4.241, 12.913], [4.939, 6.402, 5.277], [7.831, 2.153, 5.847], [8.148, 2.94, 14.737], [0.593, 4.163, 11.013], [4.55, 7.909, 7.357], [4.893, 2.021, 9.858], [6.599, 3.22, 7.904], [0.977, 0.293, 7.819], [2.572, 4.368, 8.037], [3.918, 7.697, 16.01], [-0.002, 0.1, 9.101], [2.118, 3.584, 11.017], [7.523, 9.006, 10.38], [10.41, 6.859, 5.215], [7.32, 6.683, 11.556], [3.802, 6.824, 6.392], [7.413, 2.495, 10.204], [9.294, 2.764, 6.281], [8.566, 4.61, 9.785], [5.089, 1.95, 6.009], [6.482, 7.88, 10.922], [2.764, 4.008, 9.588], [7.906, 3.385, 8.882], [8.87, 1.735, 13.944], [3.947, 0.714, 7.91], [3.544, 10.116, 12.568], [9.305, 6.053, 7.432], [10.142, 1.362, 10.147], [6.349, 5.993, 7.387], [3.078, 4.26, 12.138], [6.02, 2.222, 11.008], [7.565, 9.588, 8.881], [6.233, 4.165, 5.45], [1.013, 9.979, 10.262], [6.339, 5.727, 5.78], [6.504, 0.295, 8.655], [4.963, 0.595, 9.106], [0.791, 0.82, 11.232], [2.498, 0.951, 5.765], [7.126, 8.416, 7.862], [6.422, 2.822, 6.318], [9.533, 4.225, 5.555], [9.471, 5.69, 12.151], [5.656, 7.236, 9.681], [4.406, 3.656, 14.368], [4.521, 9.941, 10.135], [5.906, 7.376, 8.092], [1.757, 2.975, 19.424], [10.276, 0.703, 18.096], [7.085, 1.949, 19.408], [8.558, 7.269, 23.083], [2.036, 9.212, 13.446], [1.554, 8.523, 21.498], [4.893, 3.85, 17.899], [1.557, 0.548, 21.693], [3.307, 9.935, 21.982], [5.057, 8.523, 21.5], [8.159, 5.826, 16.443], [10.31, 6.119, 23.506], [3.307, 3.312, 23.453], [8.557, 5.796, 21.696], [10.307, 8.559, 23.455], [5.055, 3.272, 21.497], [6.803, 3.311, 23.452], [6.806, 8.561, 23.458], [3.308, 0.872, 23.507], [8.852, 2.16, 17.67], [3.237, 4.574, 19.854], [2.383, 10.448, 15.039], [3.307, 4.684, 21.982], [10.307, 9.934, 21.984], [-0.018, 4.462, 19.925], [10.315, 0.653, 15.949], [10.308, 3.31, 23.451], [6.806, 0.872, 23.511], [1.557, 3.274, 21.497], [2.543, 7.881, 15.05], [6.799, 9.491, 19.811], [3.308, 6.121, 23.509], [5.189, 7.252, 18.906], [8.556, 8.523, 21.5], [5.059, 0.548, 21.692], [8.52, 8.666, 19.233], [8.539, 10.155, 17.901], [5.056, 5.798, 21.693], [0.046, 6.386, 16.47], [6.806, 9.934, 21.986], [1.493, 7.718, 12.279], [1.558, 7.268, 23.08], [7.035, 1.033, 17.551], [1.661, 2.743, 15.138], [4.945, 9.259, 18.816], [8.556, 0.547, 21.697], [8.887, 4.97, 18.074], [5.058, 2.019, 23.08], [3.434, 2.071, 19.866], [8.557, 2.019, 23.082], [5.056, 7.269, 23.082], [6.805, 6.122, 23.506], [6.104, 9.81, 17.105], [1.519, 8.6, 19.352], [7.837, 7.617, 17.303], [10.308, 0.871, 23.507], [1.558, 2.021, 23.08], [10.107, 7.372, 19.422], [10.293, 9.843, 19.778], [0.709, 4.355, 15.682], [6.806, 4.685, 21.982], [6.723, 4.277, 19.873], [10.308, 4.684, 21.981], [2.126, 6.78, 18.765], [1.412, 4.21, 17.632], [6.976, 2.347, 15.743], [8.608, 3.35, 19.367], [1.56, 5.798, 21.69], [0.304, 5.791, 18.518], [3.303, 8.562, 23.452], [8.556, 3.273, 21.498], [4.017, 5.814, 18.446], [5.357, 5.673, 13.1], [5.615, 8.627, 12.058], [5.19, 2.753, 19.493], [1.153, 5.366, 14.137], [8.026, 9.689, 14.964], [2.57, 1.424, 16.076], [6.525, 4.959, 16.02], [5.32, 7.926, 15.23], [5.316, 3.523, 15.962], [9.592, 10.505, 14.451], [0.889, 8.054, 16.049], [3.681, 8.722, 17.251], [6.848, 8.62, 15.963], [3.184, 9.619, 19.791], [7.242, 5.728, 13.18], [9.228, 3.974, 15.471], [8.015, 6.731, 14.502], [1.748, 1.428, 17.809], [3.754, 6.148, 16.514], [0.551, 6.38, 12.856], [0.794, 9.146, 17.505], [-0.066, 2.028, 19.593], [5.552, 3.466, 11.894], [0.143, 8.797, 14.501]]}, "run_times": ["melt and quench of 2 cells with the learned potential PET-MAD, 64 runs (168 atoms): 1,980 to 5,431 s each on 4 vCPUs (AMD EPYC, Intel Xeon).", "r²SCAN relaxation, 128 runs (168 atoms): 87 to 1,129 s each on 16 vCPUs (AMD EPYC, Intel Xeon).", "HSE06 single point, 4 runs (168 atoms): 411 to 964 s each on 16 vCPUs (AMD EPYC, Intel Xeon)."]}